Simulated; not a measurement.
{"material": "amorphous HfO₂ on GaSb", "family": "amorphous insulators on silicon, germanium and other cubic channels", "design": {"channel": "GaSb", "host": "Hf", "guest": null, "share": 0.3, "nitrogen": 0}, "what": "one periodic stack of amorphous HfO₂ and GaSb(001), with two interfaces", "formula": "Ga48Hf50O112Sb40", "method": "A stack is periodic, with two abrupt interfaces on GaSb(001), and has no native oxide, interlayer, hydrogen or fixed charge. Both of the channel's faces end in Ga. The insulator has just enough extra anions to take the electrons of the faces' cut bonds. The insulator was melted and quenched between the faces by the learned potential PET-MAD, with every mass set to 25 u, under restraints that keep the channel whole, its back bonds free of anions, the anions apart and the film unpolarised. Then r²SCAN relaxed it for up to about eight steps at one k-point, with the channel's inner planes held, and lined up the two sides by the potentials at their atoms. The insulator's edges are medians over 6 cells of the glass alone, which PET-MAD quenched and r²SCAN relaxed. They are from PBE0 with 1/ε∞ of exact exchange, in one snapshot of PET-MAD's zero-point and 300 K vibrations. The channel's edges are HSE06's at r²SCAN's lattice, with the valence edge raised as spin–orbit coupling raises r²SCAN's. The code is our DFT code, but for the channel's lattice and spin–orbit shift and the glass's ε∞, which are VASP's.", "check_against_measurements": {"summary": "This method failed its check, against internal photoemission from one group on 12 channels and photoemission from seven groups on silicon. Between channels, a change in the insulator's conduction edge over the channel's valence edge was 0.68 eV off (root mean square), where 0.5 was allowed and predicting no change gives 0.70. A change of insulator was 0.69 eV off for electrons, against 0.64, and 0.87 for holes, against 0.92. Without silica, both were about twice as far off as predicting no change. Against internal photoemission, the conduction edges of insulators other than silica lay 0.5 eV too low on silicon, on average, and 0.5 eV too high on germanium. Barriers for holes were 0.7 eV too high on average, and Al₂O₃'s and HfO₂'s on silicon 0.9 to 2.3 eV too high. Nine of the alloy channels weren't compared, SiGe among them. The channel's gap, which the barrier for electrons subtracts, is unchecked, as are the density, the permittivity and the bonds.", "properties": {}}, "caveats": ["The potential feels no long-range field, and it sets where the ions near the interface end up, and so the interface's dipole. Melting eight pairs again in r²SCAN moved their mean barriers by up to 0.7 eV, and the standard errors leave that out.", "A stack has a gap if r²SCAN gives it over 0.3 eV at its one k-point. The others are averaged in, and the mean is unsound if they are the majority.", "By our own rule, a cell is partly crystallised if its cations' strongest Bragg peak is over half a perfect crystal's. Glassy ones have 0.15 to 0.4 of it, and some lie between.", "The hybrid's gaps of these glasses can miss those of real films by about 2 eV either way. Silica's is 9.9 eV against a measured 8.9 (Afanas'ev and Stesmans, 2000)."], "this_stack": {"electron_barrier_ev": 2.345, "hole_barrier_ev": 3.371, "r2scan_gap_at_one_k_point_ev": 1.137}, "mean_of_all_stacks": {"electron_barrier_ev": 2.408, "hole_barrier_ev": 3.308, "percent_with_a_gap": 100.0}, "partly_crystallised": false, "strongest_bragg_peak_of_the_cations": 0.258, "mean_atom_of_the_channel_faces": {"bonds_to_insulator_anions": 2.0, "bonds_to_insulator_cations": 0.188, "bonds_along_the_face": 0.0, "share_with_under_four_bonds": 0.0}, "largest_force_left_ev_angstrom": 0.044, "quench_ps": 13.8, "structure_from_learned_potential": {"lattice_angstrom": [[12.272, 0.0, 0.0], [0.0, 12.272, 0.0], [0.0, 0.0, 31.895]], "sites_fractional": [["Ga", 0.0339, 0.0239, 0.4803], ["Ga", 0.2167, 0.2505, 0.4906], ["Ga", 0.0269, 0.5252, 0.4664], ["Ga", 0.245, 0.7134, 0.4813], ["Ga", 0.5389, 0.0389, 0.4864], ["Ga", 0.751, 0.2306, 0.482], ["Ga", 0.5446, 0.52, 0.4748], ["Ga", 0.7457, 0.7354, 0.4809], ["Sb", 0.1318, 0.3711, 0.4292], ["Sb", 0.3738, 0.135, 0.442], ["Sb", 0.1427, 0.8748, 0.4371], ["Sb", 0.3876, 0.6203, 0.4321], ["Sb", 0.6408, 0.3683, 0.4326], ["Sb", 0.8844, 0.1214, 0.4312], ["Sb", 0.6287, 0.8829, 0.4381], ["Sb", 0.8813, 0.6409, 0.428], ["Ga", 0.0005, 0.2516, 0.3834], ["Ga", 0.2611, 0.0083, 0.388], ["Ga", 0.0097, 0.7632, 0.3841], ["Ga", 0.2553, 0.5005, 0.3839], ["Ga", 0.4972, 0.2498, 0.3877], ["Ga", 0.7509, 0.9988, 0.3855], ["Ga", 0.5053, 0.7582, 0.3862], ["Ga", 0.7558, 0.5038, 0.3847], ["Sb", 0.125, 0.125, 0.3367], ["Sb", 0.375, 0.375, 0.3367], ["Sb", 0.125, 0.625, 0.3367], ["Sb", 0.375, 0.875, 0.3367], ["Sb", 0.625, 0.125, 0.3367], ["Sb", 0.875, 0.375, 0.3367], ["Sb", 0.625, 0.625, 0.3367], ["Sb", 0.875, 0.875, 0.3367], ["Ga", 0.0, 0.0, 0.2886], ["Ga", 0.25, 0.25, 0.2886], ["Ga", 0.0, 0.5, 0.2886], ["Ga", 0.25, 0.75, 0.2886], ["Ga", 0.5, 0.0, 0.2886], ["Ga", 0.75, 0.25, 0.2886], ["Ga", 0.5, 0.5, 0.2886], ["Ga", 0.75, 0.75, 0.2886], ["Sb", 0.125, 0.375, 0.2405], ["Sb", 0.375, 0.125, 0.2405], ["Sb", 0.125, 0.875, 0.2405], ["Sb", 0.375, 0.625, 0.2405], ["Sb", 0.625, 0.375, 0.2405], ["Sb", 0.875, 0.125, 0.2405], ["Sb", 0.625, 0.875, 0.2405], ["Sb", 0.875, 0.625, 0.2405], ["Ga", 0.0, 0.25, 0.1924], ["Ga", 0.25, 0.0, 0.1924], ["Ga", 0.0, 0.75, 0.1924], ["Ga", 0.25, 0.5, 0.1924], ["Ga", 0.5, 0.25, 0.1924], ["Ga", 0.75, 0.0, 0.1924], ["Ga", 0.5, 0.75, 0.1924], ["Ga", 0.75, 0.5, 0.1924], ["Sb", 0.125, 0.125, 0.1443], ["Sb", 0.375, 0.375, 0.1443], ["Sb", 0.125, 0.625, 0.1443], ["Sb", 0.375, 0.875, 0.1443], ["Sb", 0.625, 0.125, 0.1443], ["Sb", 0.875, 0.375, 0.1443], ["Sb", 0.625, 0.625, 0.1443], ["Sb", 0.875, 0.875, 0.1443], ["Ga", 0.9995, 0.0053, 0.0937], ["Ga", 0.2512, 0.2426, 0.0953], ["Ga", 0.9983, 0.5035, 0.0988], ["Ga", 0.2525, 0.7441, 0.0934], ["Ga", 0.4997, 0.999, 0.0931], ["Ga", 0.757, 0.2396, 0.0956], ["Ga", 0.4915, 0.5081, 0.0964], ["Ga", 0.7442, 0.7517, 0.0953], ["Sb", 0.1138, 0.3705, 0.0535], ["Sb", 0.3665, 0.1131, 0.0435], ["Sb", 0.1236, 0.8736, 0.047], ["Sb", 0.3742, 0.6218, 0.0401], ["Sb", 0.6223, 0.3742, 0.0579], ["Sb", 0.8746, 0.1181, 0.0395], ["Sb", 0.6196, 0.8678, 0.0416], ["Sb", 0.8723, 0.6241, 0.0513], ["Ga", 0.9531, 0.3058, 0.0021], ["Ga", 0.2563, 0.9674, 0.9917], ["Ga", 0.9746, 0.7659, 0.0035], ["Ga", 0.2564, 0.46, 0.0038], ["Ga", 0.531, 0.2249, 0.0127], ["Ga", 0.7757, 0.9511, 0.992], ["Ga", 0.4707, 0.774, 0.9871], ["Ga", 0.7377, 0.4973, 0.0094], ["O", 0.0962, 0.1536, 0.5078], ["Hf", 0.4257, 0.3546, 0.9275], ["O", 0.9269, 0.8798, 0.6208], ["Hf", 0.1244, 0.9882, 0.79], ["O", 0.5103, 0.768, 0.93], ["O", 0.6986, 0.629, 0.72], ["O", 0.0096, 0.8679, 0.796], ["O", 0.9456, 0.0027, 0.5292], ["O", 0.0218, 0.3018, 0.5762], ["O", 0.3706, 0.7125, 0.8503], ["O", 0.7829, 0.2179, 0.9194], ["O", 0.2678, 0.1286, 0.8317], ["O", 0.376, 0.6933, 0.6538], ["O", 0.8406, 0.7179, 0.782], ["Hf", 0.0156, 0.2442, 0.8379], ["O", 0.8455, 0.035, 0.6863], ["Hf", 0.3568, 0.1492, 0.7573], ["Hf", 0.8551, 0.662, 0.7254], ["O", 0.2916, 0.7115, 0.7291], ["O", 0.6781, 0.861, 0.8219], ["O", 0.0417, 0.9814, 0.7294], ["Hf", 0.3987, 0.4066, 0.5588], ["O", 0.4667, 0.1454, 0.6196], ["O", 0.474, 0.5725, 0.7144], ["Hf", 0.7675, 0.0612, 0.6255], ["O", 0.2501, 0.0215, 0.7492], ["Hf", 0.6387, 0.1409, 0.9377], ["Hf", 0.3832, 0.7289, 0.5856], ["O", 0.0043, 0.7818, 0.541], ["O", 0.241, 0.2074, 0.7128], ["Hf", 0.6103, 0.4084, 0.8295], ["O", 0.375, 0.5567, 0.593], ["O", 0.1817, 0.2883, 0.6441], ["O", 0.548, 0.2723, 0.9541], ["O", 0.2863, 0.4192, 0.8939], ["O", 0.6569, 0.5741, 0.9726], ["Hf", 0.2967, 0.2958, 0.8463], ["Hf", 0.848, 0.0795, 0.8875], ["Hf", 0.8497, 0.8568, 0.811], ["O", 0.3226, 0.6429, 0.9208], ["Hf", 0.0792, 0.4942, 0.7931], ["O", 0.8397, 0.917, 0.8728], ["O", 0.8302, 0.9902, 0.7711], ["O", 0.5909, 0.4304, 0.6713], ["Hf", 0.363, 0.8081, 0.9023], ["O", 0.6038, 0.8336, 0.7326], ["Hf", 0.5427, 0.9059, 0.7907], ["O", 0.6531, 0.6185, 0.4906], ["O", 0.7413, 0.0002, 0.9365], ["O", 0.9595, 0.3687, 0.8763], ["O", 0.3437, 0.8566, 0.9686], ["O", 0.0037, 0.5515, 0.5832], ["O", 0.1746, 0.5639, 0.6763], ["O", 0.4988, 0.2915, 0.5428], ["O", 0.8419, 0.2694, 0.5286], ["O", 0.711, 0.7465, 0.9016], ["O", 0.0013, 0.3339, 0.9489], ["Hf", 0.002, 0.2667, 0.6409], ["O", 0.4958, 0.8972, 0.8558], ["O", 0.8278, 0.5665, 0.917], ["O", 0.1878, 0.4476, 0.7516], ["O", 0.1534, 0.884, 0.6719], ["O", 0.7744, 0.4277, 0.7009], ["Hf", 0.4544, 0.5131, 0.6492], ["O", 0.3441, 0.3584, 0.9792], ["O", 0.6325, 0.1167, 0.9975], ["O", 0.5631, 0.5723, 0.8527], ["O", 0.8555, 0.5929, 0.6567], ["Hf", 0.8392, 0.3837, 0.9184], ["Hf", 0.8715, 0.7248, 0.9162], ["O", 0.3436, 0.4078, 0.692], ["O", 0.0166, 0.6996, 0.9529], ["O", 0.1602, 0.242, 0.8865], ["Hf", 0.1681, 0.0721, 0.8939], ["Hf", 0.8631, 0.373, 0.7482], ["O", 0.3907, 0.2096, 0.8912], ["O", 0.1847, 0.7841, 0.896], ["O", 0.148, 0.3737, 0.8314], ["Hf", 0.9403, 0.1209, 0.7302], ["O", 0.3446, 0.3006, 0.7833], ["Hf", 0.6472, 0.5833, 0.9116], ["Hf", 0.1816, 0.0484, 0.6915], ["O", 0.1416, 0.6957, 0.6157], ["O", 0.2614, 0.7306, 0.5405], ["O", 0.7623, 0.5084, 0.5737], ["Hf", 0.651, 0.9039, 0.8848], ["Hf", 0.1007, 0.6688, 0.555], ["Hf", 0.3559, 0.2321, 0.6589], ["O", 0.0304, 0.428, 0.66], ["O", 0.0031, 0.1198, 0.8882], ["O", 0.7533, 0.9699, 0.577], ["O", 0.4922, 0.5029, 0.9227], ["O", 0.9545, 0.5287, 0.7482], ["O", 0.0193, 0.7184, 0.6889], ["Hf", 0.4544, 0.9888, 0.6453], ["O", 0.6913, 0.0587, 0.8578], ["Hf", 0.159, 0.6398, 0.9281], ["Hf", 0.4218, 0.0588, 0.8632], ["O", 0.4478, 0.046, 0.7994], ["Hf", 0.8999, 0.4211, 0.5612], ["O", 0.853, 0.3627, 0.6228], ["O", 0.3106, 0.9696, 0.8901], ["Hf", 0.8749, 0.8701, 0.5618], ["Hf", 0.742, 0.4774, 0.6398], ["Hf", 0.6324, 0.4881, 0.7292], ["Hf", 0.9776, 0.8792, 0.6794], ["Hf", 0.3717, 0.4498, 0.7556], ["O", 0.5955, 0.5732, 0.6175], ["Hf", 0.2961, 0.71, 0.7931], ["O", 0.1051, 0.9629, 0.8539], ["O", 0.4428, 0.7799, 0.7756], ["O", 0.767, 0.7504, 0.5395], ["O", 0.3383, 0.5453, 0.8044], ["O", 0.6364, 0.9903, 0.662], ["Hf", 0.1748, 0.4017, 0.6901], ["Hf", 0.4032, 0.5539, 0.8701], ["Hf", 0.214, 0.7272, 0.6736], ["O", 0.6964, 0.4246, 0.887], ["Hf", 0.5597, 0.1606, 0.5659], ["O", 0.7289, 0.4354, 0.7816], ["Hf", 0.636, 0.618, 0.5562], ["O", 0.0967, 0.5519, 0.8841], ["O", 0.9639, 0.2779, 0.7078], ["O", 0.5363, 0.0357, 0.9109], ["O", 0.6478, 0.1413, 0.5049], ["O", 0.4176, 0.8977, 0.6945], ["Hf", 0.0938, 0.7891, 0.8436], ["O", 0.0414, 0.1368, 0.7866], ["O", 0.8085, 0.2113, 0.7542], ["O", 0.2728, 0.346, 0.5288], ["O", 0.3029, 0.0685, 0.6515], ["O", 0.1312, 0.6127, 0.4948], ["O", 0.4948, 0.0285, 0.5403], ["O", 0.9441, 0.4678, 0.5068], ["O", 0.134, 0.65, 0.807], ["O", 0.1753, 0.0389, 0.953], ["O", 0.8641, 0.8341, 0.9709], ["O", 0.6874, 0.1813, 0.6036], ["O", 0.4507, 0.387, 0.853], ["Hf", 0.7195, 0.1353, 0.8005], ["O", 0.6218, 0.2499, 0.8196], ["O", 0.0448, 0.1203, 0.6725], ["O", 0.524, 0.4287, 0.7726], ["Hf", 0.9582, 0.1692, 0.5484], ["O", 0.8257, 0.3906, 0.9828], ["O", 0.9715, 0.3613, 0.795], ["Hf", 0.1134, 0.3982, 0.908], ["O", 0.6304, 0.0327, 0.761], ["O", 0.2211, 0.8492, 0.8042], ["Hf", 0.4608, 0.7522, 0.7136], ["O", 0.5177, 0.5075, 0.5319], ["O", 0.447, 0.1756, 0.7076], ["O", 0.8583, 0.1769, 0.8357], ["O", 0.5212, 0.7298, 0.5582], ["Hf", 0.0187, 0.5842, 0.6455], ["O", 0.4122, 0.3636, 0.6202], ["O", 0.9456, 0.7404, 0.862], ["O", 0.4034, 0.8798, 0.607], ["O", 0.836, 0.8243, 0.7058], ["O", 0.9168, 0.1371, 0.6075], ["Hf", 0.7167, 0.9467, 0.7171], ["O", 0.1622, 0.4955, 0.9596]]}, "structure_after_r2scan": {"lattice_angstrom": [[12.272, 0.0, 0.0], [0.0, 12.272, 0.0], [0.0, 0.0, 31.895]], "sites_fractional": [["Ga", 0.0307, 0.0217, 0.4802], ["Ga", 0.2157, 0.2457, 0.4904], ["Ga", 0.0235, 0.5216, 0.4662], ["Ga", 0.2407, 0.7095, 0.4812], ["Ga", 0.5373, 0.0354, 0.4877], ["Ga", 0.7496, 0.2268, 0.4822], ["Ga", 0.5424, 0.5178, 0.4746], ["Ga", 0.744, 0.7322, 0.4813], ["Sb", 0.1309, 0.3691, 0.4296], ["Sb", 0.3743, 0.1323, 0.4428], ["Sb", 0.1416, 0.8734, 0.438], ["Sb", 0.3859, 0.6191, 0.4324], ["Sb", 0.6407, 0.3667, 0.433], ["Sb", 0.8835, 0.1201, 0.4309], ["Sb", 0.6287, 0.8817, 0.439], ["Sb", 0.8809, 0.64, 0.4281], ["Ga", 0.0001, 0.2511, 0.3832], ["Ga", 0.2606, 0.0071, 0.3881], ["Ga", 0.0093, 0.7632, 0.3842], ["Ga", 0.254, 0.4989, 0.384], ["Ga", 0.4964, 0.2492, 0.3878], ["Ga", 0.7499, 0.9972, 0.3854], ["Ga", 0.505, 0.7579, 0.3864], ["Ga", 0.755, 0.5028, 0.3847], ["Sb", 0.125, 0.125, 0.3367], ["Sb", 0.375, 0.375, 0.3367], ["Sb", 0.125, 0.625, 0.3367], ["Sb", 0.375, 0.875, 0.3367], ["Sb", 0.625, 0.125, 0.3367], ["Sb", 0.875, 0.375, 0.3367], ["Sb", 0.625, 0.625, 0.3367], ["Sb", 0.875, 0.875, 0.3367], ["Ga", 0.0, 0.0, 0.2886], ["Ga", 0.25, 0.25, 0.2886], ["Ga", 0.0, 0.5, 0.2886], ["Ga", 0.25, 0.75, 0.2886], ["Ga", 0.5, 0.0, 0.2886], ["Ga", 0.75, 0.25, 0.2886], ["Ga", 0.5, 0.5, 0.2886], ["Ga", 0.75, 0.75, 0.2886], ["Sb", 0.125, 0.375, 0.2405], ["Sb", 0.375, 0.125, 0.2405], ["Sb", 0.125, 0.875, 0.2405], ["Sb", 0.375, 0.625, 0.2405], ["Sb", 0.625, 0.375, 0.2405], ["Sb", 0.875, 0.125, 0.2405], ["Sb", 0.625, 0.875, 0.2405], ["Sb", 0.875, 0.625, 0.2405], ["Ga", 0.0, 0.25, 0.1924], ["Ga", 0.25, 0.0, 0.1924], ["Ga", 0.0, 0.75, 0.1924], ["Ga", 0.25, 0.5, 0.1924], ["Ga", 0.5, 0.25, 0.1924], ["Ga", 0.75, 0.0, 0.1924], ["Ga", 0.5, 0.75, 0.1924], ["Ga", 0.75, 0.5, 0.1924], ["Sb", 0.125, 0.125, 0.1443], ["Sb", 0.375, 0.375, 0.1443], ["Sb", 0.125, 0.625, 0.1443], ["Sb", 0.375, 0.875, 0.1443], ["Sb", 0.625, 0.125, 0.1443], ["Sb", 0.875, 0.375, 0.1443], ["Sb", 0.625, 0.625, 0.1443], ["Sb", 0.875, 0.875, 0.1443], ["Ga", 0.9976, 0.0073, 0.0938], ["Ga", 0.2493, 0.2441, 0.0956], ["Ga", 0.9976, 0.5045, 0.0989], ["Ga", 0.2518, 0.7449, 0.0934], ["Ga", 0.4976, 0.0019, 0.0934], ["Ga", 0.7561, 0.2403, 0.0956], ["Ga", 0.4896, 0.5111, 0.0962], ["Ga", 0.7423, 0.752, 0.0952], ["Sb", 0.1136, 0.372, 0.0532], ["Sb", 0.3628, 0.1148, 0.0434], ["Sb", 0.1195, 0.8729, 0.0476], ["Sb", 0.3749, 0.6283, 0.0387], ["Sb", 0.6202, 0.375, 0.0583], ["Sb", 0.8742, 0.1207, 0.0386], ["Sb", 0.6175, 0.8724, 0.0422], ["Sb", 0.8698, 0.623, 0.0509], ["Ga", 0.9558, 0.3068, 0.0013], ["Ga", 0.2487, 0.9707, 0.9931], ["Ga", 0.9713, 0.7659, 0.0038], ["Ga", 0.2563, 0.4643, 0.0045], ["Ga", 0.5263, 0.2281, 0.0136], ["Ga", 0.7736, 0.9521, 0.9931], ["Ga", 0.4668, 0.7926, 0.9863], ["Ga", 0.7377, 0.4936, 0.0093], ["O", 0.0952, 0.1495, 0.5078], ["Hf", 0.4231, 0.3567, 0.9283], ["O", 0.924, 0.8778, 0.6209], ["Hf", 0.1169, 0.9841, 0.7904], ["O", 0.5129, 0.8104, 0.9294], ["O", 0.6962, 0.6237, 0.7189], ["O", 0.0012, 0.8667, 0.7993], ["O", 0.9429, 0.9992, 0.5292], ["O", 0.0203, 0.2978, 0.5761], ["O", 0.3698, 0.7164, 0.8502], ["O", 0.7822, 0.2147, 0.9204], ["O", 0.2747, 0.1406, 0.8279], ["O", 0.3741, 0.6894, 0.6535], ["O", 0.8338, 0.7152, 0.7813], ["Hf", 0.009, 0.242, 0.8387], ["O", 0.8416, 0.033, 0.6875], ["Hf", 0.3479, 0.1527, 0.7598], ["Hf", 0.8521, 0.6601, 0.7246], ["O", 0.2911, 0.7033, 0.7296], ["O", 0.6689, 0.8521, 0.8255], ["O", 0.037, 0.9762, 0.7301], ["Hf", 0.3978, 0.4026, 0.5587], ["O", 0.4656, 0.1415, 0.6202], ["O", 0.473, 0.5697, 0.7141], ["Hf", 0.766, 0.0566, 0.6262], ["O", 0.245, 0.0208, 0.7504], ["Hf", 0.6371, 0.1441, 0.9401], ["Hf", 0.3801, 0.7241, 0.5854], ["O", 0.0011, 0.7774, 0.5416], ["O", 0.2354, 0.2067, 0.7138], ["Hf", 0.6076, 0.4037, 0.8291], ["O", 0.3734, 0.5521, 0.5929], ["O", 0.1803, 0.2824, 0.6443], ["O", 0.5469, 0.2762, 0.9549], ["O", 0.2856, 0.4247, 0.8946], ["O", 0.6569, 0.5659, 0.9714], ["Hf", 0.2946, 0.3038, 0.8453], ["Hf", 0.8418, 0.0726, 0.8887], ["Hf", 0.8406, 0.8489, 0.8138], ["O", 0.3292, 0.6542, 0.922], ["Hf", 0.076, 0.494, 0.7921], ["O", 0.8375, 0.9061, 0.8776], ["O", 0.8236, 0.9815, 0.7734], ["O", 0.5884, 0.4248, 0.6714], ["Hf", 0.3591, 0.8204, 0.9004], ["O", 0.6023, 0.8286, 0.7339], ["Hf", 0.5396, 0.9058, 0.7919], ["O", 0.6515, 0.6155, 0.4907], ["O", 0.7319, 0.9981, 0.938], ["O", 0.9581, 0.3711, 0.8753], ["O", 0.3346, 0.8614, 0.9681], ["O", 0.0034, 0.547, 0.5833], ["O", 0.1719, 0.5608, 0.6766], ["O", 0.5004, 0.289, 0.5437], ["O", 0.8399, 0.2657, 0.529], ["O", 0.7057, 0.739, 0.9036], ["O", 0.0028, 0.3408, 0.9481], ["Hf", 0.0014, 0.2622, 0.6405], ["O", 0.4856, 0.9033, 0.8561], ["O", 0.8303, 0.5635, 0.9173], ["O", 0.1857, 0.4485, 0.7513], ["O", 0.1519, 0.8801, 0.6728], ["O", 0.7718, 0.4216, 0.7007], ["Hf", 0.453, 0.5085, 0.6488], ["O", 0.344, 0.362, 0.9804], ["O", 0.6263, 0.118, 0.9997], ["O", 0.5639, 0.5713, 0.8525], ["O", 0.8549, 0.5876, 0.657], ["Hf", 0.8412, 0.3819, 0.9187], ["Hf", 0.8679, 0.7271, 0.9164], ["O", 0.3411, 0.4061, 0.6919], ["O", 0.0165, 0.7059, 0.9525], ["O", 0.1543, 0.2439, 0.8845], ["Hf", 0.1609, 0.0757, 0.8959], ["Hf", 0.8609, 0.3692, 0.7483], ["O", 0.3819, 0.2156, 0.8921], ["O", 0.1831, 0.7888, 0.8956], ["O", 0.1474, 0.3855, 0.8331], ["Hf", 0.9383, 0.1182, 0.7303], ["O", 0.3424, 0.3085, 0.7826], ["Hf", 0.653, 0.5732, 0.9105], ["Hf", 0.1801, 0.0441, 0.6924], ["O", 0.1406, 0.6924, 0.6158], ["O", 0.2596, 0.7261, 0.5402], ["O", 0.7608, 0.5052, 0.5739], ["Hf", 0.6375, 0.8972, 0.8886], ["Hf", 0.0986, 0.6654, 0.555], ["Hf", 0.357, 0.2287, 0.6602], ["O", 0.0308, 0.4235, 0.6595], ["O", 0.9965, 0.118, 0.8905], ["O", 0.7504, 0.9671, 0.5774], ["O", 0.4921, 0.5041, 0.9224], ["O", 0.9496, 0.5262, 0.7477], ["O", 0.0157, 0.7152, 0.689], ["Hf", 0.4522, 0.983, 0.6441], ["O", 0.693, 0.0482, 0.8568], ["Hf", 0.1639, 0.6474, 0.9308], ["Hf", 0.4185, 0.0683, 0.8624], ["O", 0.4474, 0.0484, 0.7988], ["Hf", 0.8982, 0.4178, 0.561], ["O", 0.8523, 0.3594, 0.6229], ["O", 0.306, 0.9805, 0.8901], ["Hf", 0.8722, 0.8679, 0.5617], ["Hf", 0.7404, 0.4727, 0.6398], ["Hf", 0.6309, 0.4828, 0.729], ["Hf", 0.9759, 0.876, 0.6792], ["Hf", 0.3698, 0.4558, 0.7548], ["O", 0.5941, 0.5681, 0.6176], ["Hf", 0.293, 0.7104, 0.7935], ["O", 0.1051, 0.9667, 0.8541], ["O", 0.4366, 0.7841, 0.7754], ["O", 0.7643, 0.747, 0.5402], ["O", 0.3374, 0.5469, 0.8051], ["O", 0.6342, 0.9833, 0.6621], ["Hf", 0.1734, 0.3965, 0.6904], ["Hf", 0.4046, 0.5581, 0.8702], ["Hf", 0.2141, 0.7225, 0.6737], ["O", 0.6982, 0.4191, 0.8857], ["Hf", 0.56, 0.1576, 0.5665], ["O", 0.7269, 0.429, 0.7815], ["Hf", 0.6348, 0.6145, 0.5562], ["O", 0.0992, 0.5638, 0.8863], ["O", 0.9601, 0.2738, 0.7073], ["O", 0.5337, 0.0497, 0.9091], ["O", 0.6473, 0.1371, 0.5057], ["O", 0.4177, 0.8908, 0.6933], ["Hf", 0.0881, 0.7845, 0.8442], ["O", 0.0375, 0.1345, 0.7873], ["O", 0.8088, 0.207, 0.7556], ["O", 0.273, 0.3415, 0.5283], ["O", 0.3041, 0.0641, 0.6539], ["O", 0.1284, 0.6079, 0.4951], ["O", 0.4934, 0.0255, 0.5418], ["O", 0.9387, 0.4648, 0.5064], ["O", 0.1306, 0.6489, 0.8071], ["O", 0.1664, 0.0424, 0.9546], ["O", 0.8594, 0.8344, 0.9722], ["O", 0.6858, 0.1773, 0.6056], ["O", 0.4494, 0.3883, 0.8532], ["Hf", 0.7182, 0.1297, 0.8012], ["O", 0.6193, 0.2448, 0.8208], ["O", 0.043, 0.1143, 0.673], ["O", 0.5211, 0.4304, 0.7732], ["Hf", 0.9566, 0.166, 0.5483], ["O", 0.826, 0.3864, 0.9831], ["O", 0.9732, 0.3569, 0.7941], ["Hf", 0.1139, 0.4069, 0.9063], ["O", 0.6289, 0.0283, 0.7614], ["O", 0.2131, 0.8464, 0.8039], ["Hf", 0.4608, 0.7483, 0.7144], ["O", 0.5156, 0.5044, 0.5318], ["O", 0.4428, 0.1811, 0.7105], ["O", 0.8555, 0.1727, 0.8371], ["O", 0.5196, 0.7258, 0.5597], ["Hf", 0.0181, 0.5798, 0.6456], ["O", 0.411, 0.3594, 0.6203], ["O", 0.9391, 0.7342, 0.8612], ["O", 0.396, 0.876, 0.6064], ["O", 0.8331, 0.8211, 0.705], ["O", 0.915, 0.133, 0.6076], ["Hf", 0.7138, 0.9413, 0.7176], ["O", 0.1639, 0.5002, 0.9597]]}, "definitions": "The barrier for holes is the channel's valence edge less the insulator's, and that for electrons is the insulator's conduction edge less the channel's. By our own rule, the glass's valence edge passes over one filled level for every 20 anions, which in oxides usually puts it 0.2 to 0.7 eV under the highest, and with nitrogen can put it further. Its conduction edge passes over up to as many empty levels that are spread over fewer than ten atoms.", "run_times": ["r²SCAN and HSE06 on the channel's crystal in our DFT code (8 atoms): 64 s on 16 vCPUs (AMD EPYC).", "melt, quench and vibrations of the glass with PET-MAD, 6 runs (99 atoms): 858 to 1,550 s each on 4 vCPUs (AMD EPYC, Intel Xeon).", "r²SCAN relaxation of the glass in our DFT code, 6 runs (99 atoms): 121 to 575 s each on 16 vCPUs (AMD EPYC, Intel Xeon).", "levels of the glass in our DFT code, once with HSE06 and twice with dielectric-dependent PBE0, 6 runs (99 atoms): 457 to 883 s each on 16 vCPUs (AMD EPYC, Intel Xeon).", "melt and quench of the insulator on the channel with PET-MAD, 10 runs (250 atoms): 523 to 1,205 s each on 16 vCPUs (AMD EPYC, Intel Xeon).", "r²SCAN relaxation of the stack in our DFT code, 10 runs (250 atoms): 425 to 1,038 s each on 16 vCPUs (AMD EPYC, Intel Xeon)."]}